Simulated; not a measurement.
{"formula": "BaPt(BO3)2", "space_group": "R-3", "property": "relaxed structure and formation energy", "method": {"name": "r²SCAN", "program": "our DFT code", "known_error": "On oxides and halides in our tests, it missed measured formation enthalpies by 0.07 eV per atom and volumes by 1% on average. Its competing phases and elements may have used any of our builds. Put on one zero, their energies agreed within 0.13 meV per atom in nine of ten, but about one magnetic run in fifty ended in another state."}, "notes": ["A learned potential took the relaxation's first steps, and DFT finished it. No distortion of lower symmetry was looked for, except any that an order of spins or orbitals brings, so the crystal may be unstable against one.", "The values with spin–orbit coupling rest on a further run, with no atom moved. All the others leave it out. In our tests on six compounds, our DFT code and VASP differed by 0.01 eV per atom on average in the coupling's effect on the formation energy.", "The hull is built from a list of measured and predicted phases of these elements, in the same method. Most of those were relaxed by a learned potential and then loosely by DFT, which in a few left the potential's cell as it was.", "In our tests the cohesive energies of 22 transition metals missed by 0.4 eV per atom on average, and a compound carries its elements' errors in proportion.", "The formation energy is relative to bcc Ba, fcc Pt, α-rhombohedral B and O₂ molecules.", "Our list of phases has no other structure of this formula, so none was compared.", "In our tests on compounds of Rh, Ir, Pd, Pt or Au with oxygen or a halogen, the gap in r²SCAN was typically 30 to 50% narrower than HSE06's, which may itself be too wide."], "structure": {"cell": {"a": 4.919, "c": 17.923}, "sites": [["Ba", "3a", 0, 0, 0], ["Pt", "3b", 0, 0, 0.5], ["B", "6c", 0, 0, 0.2252], ["O", "18f", 0.0336, 0.4142, 0.898]], "relaxed_in": "r²SCAN", "before_relaxation": {"source": "a calculated one, made by putting other elements into a structure from the Materials Project or the Crystallography Open Database and relaxing it with the learned potential PET-OMat", "space_group": "R-3", "cell": {"a": 4.977, "c": 18.102}, "sites": [["Ba", "3a", 0, 0, 0], ["Pt", "3b", 0, 0, 0.5], ["B", "6c", 0, 0, 0.2248], ["O", "18f", 0.0345, 0.4156, 0.8981]]}}, "values": {"formation_energy_eV_per_atom": -2.193, "energy_above_hull_meV_per_atom": 26, "cohesive_energy_eV_per_atom": 5.91, "band_gap_eV": 2.61, "gap_is_direct": false, "least_direct_gap_eV": 2.79, "density_g_per_cm3": 5.97, "volume_Å3_per_atom": 12.52, "magnetic_order": "none", "formation_energy_with_spin_orbit_eV_per_atom": -2.204, "band_gap_with_spin_orbit_eV": 2.55, "least_direct_gap_with_spin_orbit_eV": 2.73, "dimensions_of_bonding": 3, "is_polar": false, "nearest_neighbours_Å": {"B–O": 1.38, "Pt–O": 2.01, "Ba–O": 2.68}, "neighbours": {"Ba": "6 O at 2.68 Å [BaO₆ octahedron, angles 79 to 101°; 6 more O at 3.49 Å]", "Pt": "6 O at 2.01 Å [PtO₆ octahedron]", "B": "3 O at 1.38 Å", "O": "1 B at 1.38 Å, 1 Pt at 2.01 Å (B–O–Pt 126°) and 1 Ba at 2.68 Å"}, "lowest_mixture_of_other_formulas": [{"formula": "BaB2O4", "space_group": "P2_1/c", "share_of_atoms": 0.7, "formation_energy_eV_per_atom": -2.903, "structure_is_from": "our own calculations"}, {"formula": "PtO2", "space_group": "Pnnm", "share_of_atoms": 0.3, "formation_energy_eV_per_atom": -0.625, "structure_is_from": "the Materials Project"}], "energy_above_that_mixture_meV_per_atom": 26}, "notes_on_the_results": {"notes": ["Through its 6 O, Ba shares corners with 6 Pt and 6 B. Through its 6 O, Pt shares corners with 6 Ba and 6 B. Through its 3 O, B shares corners with 3 Ba and 3 Pt.", "The BaB₂O₄ in the mixture lies 8 meV per atom below a measured form, which is in space group R3c (COD 2015570).", "No moments survive from a start with parallel spins.", "The band gap is indirect, from the zone-boundary point k = (0.5, 0, 0.5) to the zone-boundary point k = (0, 0.5, 1). The least direct gap lies at the zone-boundary point k = (0.5, 0, 0.5). Here k is in the reciprocal axes of the conventional cell."]}, "run_times": {"relaxation_and_ground_state": ["The learned potential PET-MAD, first guess at the structure, which DFT may not use (10 atoms): 16 s on 4 vCPUs (Intel Xeon).", "Our DFT code, r²SCAN single point, 3 runs (10 atoms): from 6 s (4×4×4 k-mesh) to 9 s (320 k-points) on 4 vCPUs (AMD EPYC), summing to 24 s.", "Our DFT code, r²SCAN relaxation (10 atoms, 81 k-points, 5 steps): 9 s on 4 vCPUs (AMD EPYC).", "Our DFT code, r²SCAN single point with band energies, 2 runs (10 atoms, 81 k-points): 8 s (bands at 45 k-points) and 14 s (bands at 98 k-points) on 4 vCPUs (AMD EPYC).", "Our DFT code, r²SCAN+SOC single point with band energies (10 atoms, 4×4×4 k-mesh, bands at 10 k-points): 10 s on 4 vCPUs (AMD EPYC).", "Together these used 5.4 vCPU-minutes."]}}